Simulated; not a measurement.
{"formula": "Y6Mg5Zn", "space_group": "Cmmm", "property": "optical response and colour of a metal", "method": {"name": "r²SCAN", "program": "dft", "known_error": "In our tests on 21 metals, its reflectance near 633 nm missed the measured one by 4 percentage points in the median, but by 19 to 28 in copper, TiN and AuAl₂, and in an earlier test by 38 in VN."}, "notes": ["The spectrum is that of independent particles, without local fields or spin–orbit coupling. The free electrons' damping isn't calculated, but taken as 0.1 eV. The transitions between bands are smeared by 0.1 eV, and their lifetimes, which would smooth peaks and dips, are left out.", "A reflectance is a flat surface's at normal incidence, and the colour is that of its mirror reflection in daylight. They and ε are means over polarisations. The film is free-standing and has that mean ε, and the sunlight is AM1.5G. The sphere is far smaller than the wavelength, and a value for a range is a mean over photon energy.", "The lowest plasmon is taken as the first energy at which ε₁ rises through zero with an ε₂ under 2, or under 5 if that zero is sharp. The strongest peak of energy loss can lie far higher. Over 8 eV ε₁ often grazes zero, so the plasmon can be many eV wide, and another zero could have counted. Its energy hasn't been tested against measurement."], "structure": {"cell": {"a": 5.324, "b": 16.002, "c": 7.56}, "sites": [["Y", "4k", 0, 0, 0.262], ["Y", "8n", 0, 0.3395, 0.2565], ["Mg", "2b", 0.5, 0, 0], ["Mg", "4i", 0, 0.1693, 0], ["Mg", "4j", 0, 0.1734, 0.5], ["Zn", "2c", 0.5, 0, 0.5]], "relaxed_in": "r²SCAN", "starting_structure": "a calculated one from the Alexandria database"}, "values": {"unscreened_plasma_energy_of_free_electrons_eV": 3.06, "least_unscreened_plasma_energy_over_polarisations_eV": 3.0, "polarisation_of_plasmon_and_onset": "none, as they are those of the mean ε", "lowest_plasmon_eV": 11.65, "interband_onset_eV": null, "reflectance_percent": {"450 nm": 53, "550 nm": 52, "633 nm": 55, "650 nm": 55}, "permittivity_at_633_nm": {"ε1": -2.5, "ε2": 18}, "interband_ε2": {"0.5 eV": 29, "0.75 eV": 20, "1 eV": 17, "1.25 eV": 18, "1.5 eV": 21, "2 eV": 17, "3 eV": 11, "5 eV": 5.4}, "plasmonic_quality_−ε1/ε2_at_633_nm": 0.14, "colour_CIELAB": {"L*": 78, "a*": 2, "b*": 0, "C*": 2}, "sunlight_absorbed_by_an_opaque_piece_percent": 45, "daylight_through_a_10_nm_film_percent": 29, "width_of_hyperbolic_range_eV": 0.0, "absorption_of_a_small_sphere_in_water_um2_per_um3": {"400 to 700 nm": 19, "700 to 1350 nm": 6.7}, "mean_interband_ε2_from_800_to_2500_nm": 20}, "ground_state": {"method": "r²SCAN", "program": "dft", "energy_above_hull_meV_per_atom": 14, "magnetic_order": "none"}, "notes_on_the_results": {"notes": ["The free electrons' plasma energy is 3.06 eV (3.1 along a, 3.0 along b and 3.0 along c). The mean ε₁ first rises through zero at 1.04 eV, but with an ε₂ of 18 that is too damped to count as a plasmon. The lowest zero that is sharp, or has little loss, is the plasmon at 11.65 eV.", "Up to 8 eV, the mean ε₂ of the transitions between bands has local peaks of 21 at 1.6 eV and 6.1 at 5.2 eV. It is already over 1 at 0.3 eV, the lowest energy that is looked at, so no onset is given. A clear window, in which it stays under 1 just above the plasmon, is looked for only where the plasmon lies under 5 eV.", "At 633 nm, depending on the polarisation, it reflects 55% along a, 56% along b and 54% along c, a contrast of 3 points by the unrounded values.", "Between 0.5 and 5 eV, a small sphere of it in water absorbs with its most prominent peak at 4.29 eV, where its cross-section for each volume is 117 μm² per μm³ and ε is −2.7 + 3.2i for the polarisation that absorbs most. The sphere's plasmon needs ε₁ near −3.5 and a small ε₂.", "From 4.55 eV to 4.85 eV, ε₁ is negative for one polarisation and positive for another, and that is the widest of several such stretches. But to count as hyperbolic it has to be larger in size than ε₂ in both, and no such range is 0.05 eV wide. Within that stretch it comes nearest at 4.64 eV, where ε is 0.04 + 4.2i along a, 0.19 + 4.5i along b and −0.49 + 4.3i along c."]}, "run_times": {"this_property": ["r²SCAN single point with independent-particle optics (12 atoms, 192 k-points, 96-point k-mesh for the optics, 186 bands, k·p interpolation between the k-points): 91 s on 4 vCPUs (AMD EPYC)."]}}